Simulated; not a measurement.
{"series": "Oxygen vacancies in amorphous In–Ga–Zn oxides with In:Ga = 3:1", "what_changes": "Zn's share of the cations, and the rate of cooling where the members' names differ in it", "about": "These values are gathered from the members' own records, and the series may have further members that aren't given here. A pair of members is compared in the methods that have both. The methods disagree on it if two put it in opposite orders, each by more than any stated margin, and it's otherwise too close to tell if one is within that margin. Signs are counted likewise. A percentage is null where the mean size is within the margin. Agreement between methods doesn't show that they're right.", "quantities": [{"quantity": "the share of sites that aren't at charge +2 with the Fermi level at the conduction edge, before any hop, in %", "methods_and_checks": ["Plane-wave PAW DFT, in periodic amorphous cells of about 72 metal atoms that a learned potential quenched and r²SCAN relaxed. r²SCAN found the structures, and the hybrids are single points there. DD-PBE0 has 1/ε∞ of exact exchange, and HISS is a double range-separated hybrid. \"HSE06, relaxed\" is no single point, but has each structure converged again in HSE06. At each charge DFT relaxed starting structures about the site, and for a full shell that stayed there a learned potential proposed more. The lowest form at the site was taken, which needn't be the lowest in the cell. Where hops were searched, it then settled, step by step, into any lower minimum that it reaches with its electrons kept, either over less than 0.2 eV or, if that minimum is no hop away, by a way no higher than its lowest hop. Values are for the settled form unless they say otherwise. A vacancy lies at that O site of the perfect film which is left over when all O are matched to those by the least movement, so it can move while trapped electrons stay on some of the same metals. An ionised one often settles at another site, and its main level then includes that move. Annealing, which wasn't done, would let an ionised one find lower sites and the glass close up further about it, and so raise its levels. A formation energy has the Fermi level at the conduction edge, counts O from ½O₂ and H from ½H₂ at rest, and has Kumagai and Oba's correction for a charge's images. A level (q/q′) is the Fermi level at which those charges tie. Levels are counted from the same method's conduction edge in the perfect cell, with its atoms at rest, so a negative one is in the gap and a positive one in the band. A site that traps nothing in r²SCAN counts as a donor in the hybrids too, in which no search was made. From each method's conduction edge, 29 levels lay on average 0.57 eV higher in r²SCAN than in the RPA with G₀W₀'s edge, and 0.40 higher in HSE06 (19 and 14% of G₀W₀'s gap). DD-PBE0's and HISS's differed from the RPA's by 2 and 5% of it (root mean squares), though their gaps are 17% wider. In a larger sample r²SCAN's offset from the RPA was about 60% greater in Ga₂O₃ than in In-rich films, and HSE06's 35% (from seven and eight levels), so both probably understate a fall in levels with Ga. Shallow forms may ionise in a larger cell, and are commonest in films with little Ga. We found no measured thermodynamic level or formation energy of this defect in an amorphous film, so those and their trends with composition are unchecked. In crystalline ZnO, each method makes the vacancy deep, with no stable +1 charge, as is observed. Its filled level's depth there was 32% (1.0 eV) less than its absorption peak's energy in HSE06, which misses our bar of 0.8 eV, and 9 to 11% less in DD-PBE0 and HISS. With no bar set, 53 neutral vacancies' filled levels in amorphous InGaZnO₄ were compared with the mean optical depths of states in two sorts of transistor, which were put down to vacancies only by comparison with DFT. On average HSE06's were 17 and 31% too shallow, DD-PBE0's 36 and 13% too deep, and HISS's within 15%. HSE06's gap of amorphous InGaZnO₄ is 21% under measured ones, and DD-PBE0's and HISS's are 8 to 9% over."], "members": [{"member": "In:Ga:Zn = 3:1:0, cooled at 10 K/ps", "note": "Of 32 sites.", "r²SCAN": 0.0, "HSE06": 3.0, "DD-PBE0": 31.0, "HISS": 22.0}, {"member": "In:Ga:Zn = 3:1:1, cooled at 10 K/ps", "note": "Of 32 sites.", "r²SCAN": 3.0, "HSE06": 16.0, "DD-PBE0": 56.0, "HISS": 53.0}, {"member": "In:Ga:Zn = 3:1:2, cooled at 10 K/ps", "note": "Of 28 sites.", "r²SCAN": 4.0, "HSE06": 7.0, "DD-PBE0": 57.0, "HISS": 46.0}], "agreement": {"margin": 13.0, "all methods": {"on_each_member's_sign": {"agree": 0, "disagree": 0, "too_close_to_tell": 3}, "on_each_pair's_order": {"agree": 0, "disagree": 0, "too_close_to_tell": 3}}, "HSE06 against r²SCAN": {"on_each_member's_sign": {"agree": 0, "disagree": 0, "too_close_to_tell": 3}, "on_each_pair's_order": {"agree": 0, "disagree": 0, "too_close_to_tell": 3}, "mean_difference": 6.33, "mean_absolute_difference_as_percent_of_the_mean_size": null, "mean_absolute_difference_in_changes_between_members_as_percent_of_their_mean_size": null}, "DD-PBE0 against r²SCAN": {"on_each_member's_sign": {"agree": 0, "disagree": 0, "too_close_to_tell": 3}, "on_each_pair's_order": {"agree": 0, "disagree": 0, "too_close_to_tell": 3}, "mean_difference": 45.7, "mean_absolute_difference_as_percent_of_the_mean_size": null, "mean_absolute_difference_in_changes_between_members_as_percent_of_their_mean_size": null}, "HISS against r²SCAN": {"on_each_member's_sign": {"agree": 0, "disagree": 0, "too_close_to_tell": 3}, "on_each_pair's_order": {"agree": 0, "disagree": 0, "too_close_to_tell": 3}, "mean_difference": 38.0, "mean_absolute_difference_as_percent_of_the_mean_size": null, "mean_absolute_difference_in_changes_between_members_as_percent_of_their_mean_size": null}}}, {"quantity": "the mean over sites of the level (+2/0) from the conduction edge, in eV", "methods_and_checks": ["Plane-wave PAW DFT, in periodic amorphous cells of about 72 metal atoms that a learned potential quenched and r²SCAN relaxed. r²SCAN found the structures, and the hybrids are single points there. DD-PBE0 has 1/ε∞ of exact exchange, and HISS is a double range-separated hybrid. \"HSE06, relaxed\" is no single point, but has each structure converged again in HSE06. At each charge DFT relaxed starting structures about the site, and for a full shell that stayed there a learned potential proposed more. The lowest form at the site was taken, which needn't be the lowest in the cell. Where hops were searched, it then settled, step by step, into any lower minimum that it reaches with its electrons kept, either over less than 0.2 eV or, if that minimum is no hop away, by a way no higher than its lowest hop. Values are for the settled form unless they say otherwise. A vacancy lies at that O site of the perfect film which is left over when all O are matched to those by the least movement, so it can move while trapped electrons stay on some of the same metals. An ionised one often settles at another site, and its main level then includes that move. Annealing, which wasn't done, would let an ionised one find lower sites and the glass close up further about it, and so raise its levels. A formation energy has the Fermi level at the conduction edge, counts O from ½O₂ and H from ½H₂ at rest, and has Kumagai and Oba's correction for a charge's images. A level (q/q′) is the Fermi level at which those charges tie. Levels are counted from the same method's conduction edge in the perfect cell, with its atoms at rest, so a negative one is in the gap and a positive one in the band. A site that has no such form, as one that traps nothing, has no value. Two sites of a cell that give the same values, as where they lead to one form, count once. The methods share their sites, so they can agree on a difference that is only the sites' scatter, and the margin is only about one standard error of a difference. From each method's conduction edge, 29 levels lay on average 0.57 eV higher in r²SCAN than in the RPA with G₀W₀'s edge, and 0.40 higher in HSE06 (19 and 14% of G₀W₀'s gap). DD-PBE0's and HISS's differed from the RPA's by 2 and 5% of it (root mean squares), though their gaps are 17% wider. In a larger sample r²SCAN's offset from the RPA was about 60% greater in Ga₂O₃ than in In-rich films, and HSE06's 35% (from seven and eight levels), so both probably understate a fall in levels with Ga. Shallow forms may ionise in a larger cell, and are commonest in films with little Ga. We found no measured thermodynamic level or formation energy of this defect in an amorphous film, so those and their trends with composition are unchecked. In crystalline ZnO, each method makes the vacancy deep, with no stable +1 charge, as is observed. Its filled level's depth there was 32% (1.0 eV) less than its absorption peak's energy in HSE06, which misses our bar of 0.8 eV, and 9 to 11% less in DD-PBE0 and HISS. With no bar set, 53 neutral vacancies' filled levels in amorphous InGaZnO₄ were compared with the mean optical depths of states in two sorts of transistor, which were put down to vacancies only by comparison with DFT. On average HSE06's were 17 and 31% too shallow, DD-PBE0's 36 and 13% too deep, and HISS's within 15%. HSE06's gap of amorphous InGaZnO₄ is 21% under measured ones, and DD-PBE0's and HISS's are 8 to 9% over."], "members": [{"member": "In:Ga:Zn = 3:1:0, cooled at 10 K/ps", "note": "Over 23 of 32 sites, with a standard error of about 0.06. It leaves out the 4 at which r²SCAN traps nothing, and so is probably too deep for the film as a whole. At 9 of those 23 sites it rests on a form that is shallow in r²SCAN, with a filled level over the conduction edge or within 0.3 eV of it, and half or more of such forms ionised in a larger cell.", "r²SCAN": 0.64, "HSE06": 0.5, "DD-PBE0": 0.19, "HISS": 0.21, "HSE06, relaxed": 0.46}, {"member": "In:Ga:Zn = 3:1:1, cooled at 10 K/ps", "note": "Over 28 of 32 sites, with a standard error of about 0.07. It leaves out the 2 at which r²SCAN traps nothing, which probably lowers it. At 1 of the film's sites the form at charge 0 lies over 1 eV above another trap that its search found, and such sites raise the mean. At 8 of those 28 sites it rests on a form that is shallow in r²SCAN, with a filled level over the conduction edge or within 0.3 eV of it, and half or more of such forms ionised in a larger cell.", "r²SCAN": 0.48, "HSE06": 0.3, "DD-PBE0": -0.03, "HISS": 0.01, "HSE06, relaxed": 0.27}, {"member": "In:Ga:Zn = 3:1:2, cooled at 10 K/ps", "note": "Over 23 of 28 sites, with a standard error of about 0.06. It leaves out the 4 at which r²SCAN traps nothing, and so is probably too deep for the film as a whole. At 8 of those 23 sites it rests on a form that is shallow in r²SCAN, with a filled level over the conduction edge or within 0.3 eV of it, and half or more of such forms ionised in a larger cell.", "r²SCAN": 0.5, "HSE06": 0.32, "DD-PBE0": -0.01, "HISS": 0.03, "HSE06, relaxed": 0.28}], "agreement": {"margin": 0.09, "all methods": {"on_each_member's_sign": {"agree": 1, "disagree": 0, "too_close_to_tell": 2}, "on_each_pair's_order": {"agree": 2, "disagree": 0, "too_close_to_tell": 1}}, "HSE06 against r²SCAN": {"on_each_member's_sign": {"agree": 3, "disagree": 0}, "on_each_pair's_order": {"agree": 2, "disagree": 0, "too_close_to_tell": 1}, "mean_difference": -0.167, "mean_absolute_difference_as_percent_of_the_mean_size": 30.9, "mean_absolute_difference_in_changes_between_members_as_percent_of_their_mean_size": 25.0}, "DD-PBE0 against r²SCAN": {"on_each_member's_sign": {"agree": 1, "disagree": 0, "too_close_to_tell": 2}, "on_each_pair's_order": {"agree": 2, "disagree": 0, "too_close_to_tell": 1}, "mean_difference": -0.49, "mean_absolute_difference_as_percent_of_the_mean_size": 90.7, "mean_absolute_difference_in_changes_between_members_as_percent_of_their_mean_size": 37.5}, "HISS against r²SCAN": {"on_each_member's_sign": {"agree": 1, "disagree": 0, "too_close_to_tell": 2}, "on_each_pair's_order": {"agree": 2, "disagree": 0, "too_close_to_tell": 1}, "mean_difference": -0.457, "mean_absolute_difference_as_percent_of_the_mean_size": 84.6, "mean_absolute_difference_in_changes_between_members_as_percent_of_their_mean_size": 25.0}, "HSE06, relaxed against r²SCAN": {"on_each_member's_sign": {"agree": 3, "disagree": 0}, "on_each_pair's_order": {"agree": 2, "disagree": 0, "too_close_to_tell": 1}, "mean_difference": -0.203, "mean_absolute_difference_as_percent_of_the_mean_size": 37.7, "mean_absolute_difference_in_changes_between_members_as_percent_of_their_mean_size": 25.0}}}, {"quantity": "the mean over sites of the level (+2/0) from the conduction edge once each charge has made the most downhill of its lowest few hops, if any, in eV", "methods_and_checks": ["Plane-wave PAW DFT, in periodic amorphous cells of about 72 metal atoms that a learned potential quenched and r²SCAN relaxed. r²SCAN found the structures, and the hybrids are single points there. DD-PBE0 has 1/ε∞ of exact exchange, and HISS is a double range-separated hybrid. \"HSE06, relaxed\" is no single point, but has each structure converged again in HSE06. At each charge DFT relaxed starting structures about the site, and for a full shell that stayed there a learned potential proposed more. The lowest form at the site was taken, which needn't be the lowest in the cell. Where hops were searched, it then settled, step by step, into any lower minimum that it reaches with its electrons kept, either over less than 0.2 eV or, if that minimum is no hop away, by a way no higher than its lowest hop. Values are for the settled form unless they say otherwise. A vacancy lies at that O site of the perfect film which is left over when all O are matched to those by the least movement, so it can move while trapped electrons stay on some of the same metals. An ionised one often settles at another site, and its main level then includes that move. Annealing, which wasn't done, would let an ionised one find lower sites and the glass close up further about it, and so raise its levels. A formation energy has the Fermi level at the conduction edge, counts O from ½O₂ and H from ½H₂ at rest, and has Kumagai and Oba's correction for a charge's images. A level (q/q′) is the Fermi level at which those charges tie. Levels are counted from the same method's conduction edge in the perfect cell, with its atoms at rest, so a negative one is in the gap and a positive one in the band. A site that has no such form, as one that traps nothing, has no value. Two sites of a cell that give the same values, as where they lead to one form, count once. The methods share their sites, so they can agree on a difference that is only the sites' scatter, and the margin is only about one standard error of a difference. From each method's conduction edge, 29 levels lay on average 0.57 eV higher in r²SCAN than in the RPA with G₀W₀'s edge, and 0.40 higher in HSE06 (19 and 14% of G₀W₀'s gap). DD-PBE0's and HISS's differed from the RPA's by 2 and 5% of it (root mean squares), though their gaps are 17% wider. In a larger sample r²SCAN's offset from the RPA was about 60% greater in Ga₂O₃ than in In-rich films, and HSE06's 35% (from seven and eight levels), so both probably understate a fall in levels with Ga. Shallow forms may ionise in a larger cell, and are commonest in films with little Ga. We found no measured thermodynamic level or formation energy of this defect in an amorphous film, so those and their trends with composition are unchecked. In crystalline ZnO, each method makes the vacancy deep, with no stable +1 charge, as is observed. Its filled level's depth there was 32% (1.0 eV) less than its absorption peak's energy in HSE06, which misses our bar of 0.8 eV, and 9 to 11% less in DD-PBE0 and HISS. With no bar set, 53 neutral vacancies' filled levels in amorphous InGaZnO₄ were compared with the mean optical depths of states in two sorts of transistor, which were put down to vacancies only by comparison with DFT. On average HSE06's were 17 and 31% too shallow, DD-PBE0's 36 and 13% too deep, and HISS's within 15%. HSE06's gap of amorphous InGaZnO₄ is 21% under measured ones, and DD-PBE0's and HISS's are 8 to 9% over."], "members": [{"member": "In:Ga:Zn = 3:1:0, cooled at 10 K/ps", "note": "Over 23 of 32 sites, with a standard error of about 0.07. It leaves out the 4 at which r²SCAN traps nothing, and so is probably too deep for the film as a whole. At 9 of those 23 sites it rests on a form that is shallow in r²SCAN, with a filled level over the conduction edge or within 0.3 eV of it, and half or more of such forms ionised in a larger cell.", "r²SCAN": 0.81, "HSE06": 0.67, "DD-PBE0": 0.36, "HISS": 0.4, "HSE06, relaxed": 0.63}, {"member": "In:Ga:Zn = 3:1:1, cooled at 10 K/ps", "note": "Over 28 of 32 sites, with a standard error of about 0.06. It leaves out the 2 at which r²SCAN traps nothing, which probably lowers it. At 1 of the film's sites the form at charge 0 lies over 1 eV above another trap that its search found, and such sites raise the mean. At 8 of those 28 sites it rests on a form that is shallow in r²SCAN, with a filled level over the conduction edge or within 0.3 eV of it, and half or more of such forms ionised in a larger cell.", "r²SCAN": 0.67, "HSE06": 0.49, "DD-PBE0": 0.15, "HISS": 0.18, "HSE06, relaxed": 0.45}, {"member": "In:Ga:Zn = 3:1:2, cooled at 10 K/ps", "note": "Over 21 of 28 sites, with a standard error of about 0.07. It leaves out the 4 at which r²SCAN traps nothing, and so is probably too deep for the film as a whole. At 7 of those 21 sites it rests on a form that is shallow in r²SCAN, with a filled level over the conduction edge or within 0.3 eV of it, and half or more of such forms ionised in a larger cell.", "r²SCAN": 0.69, "HSE06": 0.51, "DD-PBE0": 0.18, "HISS": 0.23, "HSE06, relaxed": 0.47}], "agreement": {"margin": 0.1, "all methods": {"on_each_member's_sign": {"agree": 3, "disagree": 0}, "on_each_pair's_order": {"agree": 2, "disagree": 0, "too_close_to_tell": 1}}, "HSE06 against r²SCAN": {"on_each_member's_sign": {"agree": 3, "disagree": 0}, "on_each_pair's_order": {"agree": 2, "disagree": 0, "too_close_to_tell": 1}, "mean_difference": -0.167, "mean_absolute_difference_as_percent_of_the_mean_size": 23.0, "mean_absolute_difference_in_changes_between_members_as_percent_of_their_mean_size": null}, "DD-PBE0 against r²SCAN": {"on_each_member's_sign": {"agree": 3, "disagree": 0}, "on_each_pair's_order": {"agree": 2, "disagree": 0, "too_close_to_tell": 1}, "mean_difference": -0.493, "mean_absolute_difference_as_percent_of_the_mean_size": 68.2, "mean_absolute_difference_in_changes_between_members_as_percent_of_their_mean_size": null}, "HISS against r²SCAN": {"on_each_member's_sign": {"agree": 3, "disagree": 0}, "on_each_pair's_order": {"agree": 2, "disagree": 0, "too_close_to_tell": 1}, "mean_difference": -0.453, "mean_absolute_difference_as_percent_of_the_mean_size": 62.7, "mean_absolute_difference_in_changes_between_members_as_percent_of_their_mean_size": null}, "HSE06, relaxed against r²SCAN": {"on_each_member's_sign": {"agree": 3, "disagree": 0}, "on_each_pair's_order": {"agree": 2, "disagree": 0, "too_close_to_tell": 1}, "mean_difference": -0.207, "mean_absolute_difference_as_percent_of_the_mean_size": 28.6, "mean_absolute_difference_in_changes_between_members_as_percent_of_their_mean_size": null}}}, {"quantity": "the mean over sites of the level (+2/0) from the conduction edge with both charges at the chosen site, before any settling elsewhere, in eV", "methods_and_checks": ["Plane-wave PAW DFT, in periodic amorphous cells of about 72 metal atoms that a learned potential quenched and r²SCAN relaxed. r²SCAN found the structures, and the hybrids are single points there. DD-PBE0 has 1/ε∞ of exact exchange, and HISS is a double range-separated hybrid. \"HSE06, relaxed\" is no single point, but has each structure converged again in HSE06. At each charge DFT relaxed starting structures about the site, and for a full shell that stayed there a learned potential proposed more. The lowest form at the site was taken, which needn't be the lowest in the cell. Where hops were searched, it then settled, step by step, into any lower minimum that it reaches with its electrons kept, either over less than 0.2 eV or, if that minimum is no hop away, by a way no higher than its lowest hop. Values are for the settled form unless they say otherwise. A vacancy lies at that O site of the perfect film which is left over when all O are matched to those by the least movement, so it can move while trapped electrons stay on some of the same metals. An ionised one often settles at another site, and its main level then includes that move. Annealing, which wasn't done, would let an ionised one find lower sites and the glass close up further about it, and so raise its levels. A formation energy has the Fermi level at the conduction edge, counts O from ½O₂ and H from ½H₂ at rest, and has Kumagai and Oba's correction for a charge's images. A level (q/q′) is the Fermi level at which those charges tie. Levels are counted from the same method's conduction edge in the perfect cell, with its atoms at rest, so a negative one is in the gap and a positive one in the band. A site that has no such form, as one that traps nothing, has no value. Two sites of a cell that give the same values, as where they lead to one form, count once. The methods share their sites, so they can agree on a difference that is only the sites' scatter, and the margin is only about one standard error of a difference. From each method's conduction edge, 29 levels lay on average 0.57 eV higher in r²SCAN than in the RPA with G₀W₀'s edge, and 0.40 higher in HSE06 (19 and 14% of G₀W₀'s gap). DD-PBE0's and HISS's differed from the RPA's by 2 and 5% of it (root mean squares), though their gaps are 17% wider. In a larger sample r²SCAN's offset from the RPA was about 60% greater in Ga₂O₃ than in In-rich films, and HSE06's 35% (from seven and eight levels), so both probably understate a fall in levels with Ga. Shallow forms may ionise in a larger cell, and are commonest in films with little Ga. We found no measured thermodynamic level or formation energy of this defect in an amorphous film, so those and their trends with composition are unchecked. In crystalline ZnO, each method makes the vacancy deep, with no stable +1 charge, as is observed. Its filled level's depth there was 32% (1.0 eV) less than its absorption peak's energy in HSE06, which misses our bar of 0.8 eV, and 9 to 11% less in DD-PBE0 and HISS. With no bar set, 53 neutral vacancies' filled levels in amorphous InGaZnO₄ were compared with the mean optical depths of states in two sorts of transistor, which were put down to vacancies only by comparison with DFT. On average HSE06's were 17 and 31% too shallow, DD-PBE0's 36 and 13% too deep, and HISS's within 15%. HSE06's gap of amorphous InGaZnO₄ is 21% under measured ones, and DD-PBE0's and HISS's are 8 to 9% over."], "members": [{"member": "In:Ga:Zn = 3:1:0, cooled at 10 K/ps", "note": "Over 24 of 32 sites, with a standard error of about 0.06. It leaves out the 4 at which r²SCAN traps nothing, and so is probably too deep for the film as a whole. At 10 of those 24 sites it rests on a form that is shallow in r²SCAN, with a filled level over the conduction edge or within 0.3 eV of it, and half or more of such forms ionised in a larger cell.", "r²SCAN": 0.36, "HSE06": 0.21, "DD-PBE0": -0.1, "HISS": -0.09, "HSE06, relaxed": 0.17}, {"member": "In:Ga:Zn = 3:1:1, cooled at 10 K/ps", "note": "Over 24 of 32 sites, with a standard error of about 0.07. It leaves out the 2 at which r²SCAN traps nothing, which probably lowers it. At 1 of the film's sites the form at charge 0 lies over 1 eV above another trap that its search found, and such sites raise the mean. At 6 of those 24 sites it rests on a form that is shallow in r²SCAN, with a filled level over the conduction edge or within 0.3 eV of it, and half or more of such forms ionised in a larger cell.", "r²SCAN": 0.37, "HSE06": 0.2, "DD-PBE0": -0.13, "HISS": -0.1, "HSE06, relaxed": 0.16}, {"member": "In:Ga:Zn = 3:1:2, cooled at 10 K/ps", "note": "Over 24 of 28 sites, with a standard error of about 0.07. It leaves out the 4 at which r²SCAN traps nothing, and so is probably too deep for the film as a whole. At 8 of those 24 sites it rests on a form that is shallow in r²SCAN, with a filled level over the conduction edge or within 0.3 eV of it, and half or more of such forms ionised in a larger cell.", "r²SCAN": 0.35, "HSE06": 0.17, "DD-PBE0": -0.17, "HISS": -0.13, "HSE06, relaxed": 0.13}], "agreement": {"margin": 0.1, "all methods": {"on_each_member's_sign": {"agree": 0, "disagree": 2, "too_close_to_tell": 1}, "on_each_pair's_order": {"agree": 0, "disagree": 0, "too_close_to_tell": 3}}, "HSE06 against r²SCAN": {"on_each_member's_sign": {"agree": 3, "disagree": 0}, "on_each_pair's_order": {"agree": 0, "disagree": 0, "too_close_to_tell": 3}, "mean_difference": -0.167, "mean_absolute_difference_as_percent_of_the_mean_size": 46.3, "mean_absolute_difference_in_changes_between_members_as_percent_of_their_mean_size": null}, "DD-PBE0 against r²SCAN": {"on_each_member's_sign": {"agree": 0, "disagree": 2, "too_close_to_tell": 1}, "on_each_pair's_order": {"agree": 0, "disagree": 0, "too_close_to_tell": 3}, "mean_difference": -0.493, "mean_absolute_difference_as_percent_of_the_mean_size": 137.0, "mean_absolute_difference_in_changes_between_members_as_percent_of_their_mean_size": null}, "HISS against r²SCAN": {"on_each_member's_sign": {"agree": 0, "disagree": 1, "too_close_to_tell": 2}, "on_each_pair's_order": {"agree": 0, "disagree": 0, "too_close_to_tell": 3}, "mean_difference": -0.467, "mean_absolute_difference_as_percent_of_the_mean_size": 129.6, "mean_absolute_difference_in_changes_between_members_as_percent_of_their_mean_size": null}, "HSE06, relaxed against r²SCAN": {"on_each_member's_sign": {"agree": 3, "disagree": 0}, "on_each_pair's_order": {"agree": 0, "disagree": 0, "too_close_to_tell": 3}, "mean_difference": -0.207, "mean_absolute_difference_as_percent_of_the_mean_size": 57.4, "mean_absolute_difference_in_changes_between_members_as_percent_of_their_mean_size": null}}}, {"quantity": "the mean over sites of the formation energy at charge +2, in eV", "methods_and_checks": ["Plane-wave PAW DFT, in periodic amorphous cells of about 72 metal atoms that a learned potential quenched and r²SCAN relaxed. r²SCAN found the structures, and the hybrids are single points there. DD-PBE0 has 1/ε∞ of exact exchange, and HISS is a double range-separated hybrid. \"HSE06, relaxed\" is no single point, but has each structure converged again in HSE06. At each charge DFT relaxed starting structures about the site, and for a full shell that stayed there a learned potential proposed more. The lowest form at the site was taken, which needn't be the lowest in the cell. Where hops were searched, it then settled, step by step, into any lower minimum that it reaches with its electrons kept, either over less than 0.2 eV or, if that minimum is no hop away, by a way no higher than its lowest hop. Values are for the settled form unless they say otherwise. A vacancy lies at that O site of the perfect film which is left over when all O are matched to those by the least movement, so it can move while trapped electrons stay on some of the same metals. An ionised one often settles at another site, and its main level then includes that move. Annealing, which wasn't done, would let an ionised one find lower sites and the glass close up further about it, and so raise its levels. A formation energy has the Fermi level at the conduction edge, counts O from ½O₂ and H from ½H₂ at rest, and has Kumagai and Oba's correction for a charge's images. A level (q/q′) is the Fermi level at which those charges tie. Levels are counted from the same method's conduction edge in the perfect cell, with its atoms at rest, so a negative one is in the gap and a positive one in the band. A site that has no such form, as one that traps nothing, has no value. Two sites of a cell that give the same values, as where they lead to one form, count once. The methods share their sites, so they can agree on a difference that is only the sites' scatter, and the margin is only about one standard error of a difference. From each method's conduction edge, 29 levels lay on average 0.57 eV higher in r²SCAN than in the RPA with G₀W₀'s edge, and 0.40 higher in HSE06 (19 and 14% of G₀W₀'s gap). DD-PBE0's and HISS's differed from the RPA's by 2 and 5% of it (root mean squares), though their gaps are 17% wider. In a larger sample r²SCAN's offset from the RPA was about 60% greater in Ga₂O₃ than in In-rich films, and HSE06's 35% (from seven and eight levels), so both probably understate a fall in levels with Ga. Shallow forms may ionise in a larger cell, and are commonest in films with little Ga. We found no measured thermodynamic level or formation energy of this defect in an amorphous film, so those and their trends with composition are unchecked. In crystalline ZnO, each method makes the vacancy deep, with no stable +1 charge, as is observed. Its filled level's depth there was 32% (1.0 eV) less than its absorption peak's energy in HSE06, which misses our bar of 0.8 eV, and 9 to 11% less in DD-PBE0 and HISS. With no bar set, 53 neutral vacancies' filled levels in amorphous InGaZnO₄ were compared with the mean optical depths of states in two sorts of transistor, which were put down to vacancies only by comparison with DFT. On average HSE06's were 17 and 31% too shallow, DD-PBE0's 36 and 13% too deep, and HISS's within 15%. HSE06's gap of amorphous InGaZnO₄ is 21% under measured ones, and DD-PBE0's and HISS's are 8 to 9% over."], "members": [{"member": "In:Ga:Zn = 3:1:0, cooled at 10 K/ps", "note": "Over 29 of 32 sites, with a standard error of about 0.11.", "r²SCAN": 2.4, "HSE06": 2.47, "DD-PBE0": 3.13, "HISS": 3.53, "HSE06, relaxed": 2.53}, {"member": "In:Ga:Zn = 3:1:1, cooled at 10 K/ps", "note": "Over 31 of 32 sites, with a standard error of about 0.13.", "r²SCAN": 2.48, "HSE06": 2.6, "DD-PBE0": 3.3, "HISS": 3.63, "HSE06, relaxed": 2.66}, {"member": "In:Ga:Zn = 3:1:2, cooled at 10 K/ps", "note": "Over 27 of 28 sites, with a standard error of about 0.12.", "r²SCAN": 2.45, "HSE06": 2.58, "DD-PBE0": 3.28, "HISS": 3.6, "HSE06, relaxed": 2.65}], "agreement": {"margin": 0.18, "all methods": {"on_each_member's_sign": {"agree": 3, "disagree": 0}, "on_each_pair's_order": {"agree": 0, "disagree": 0, "too_close_to_tell": 3}}, "HSE06 against r²SCAN": {"on_each_member's_sign": {"agree": 3, "disagree": 0}, "on_each_pair's_order": {"agree": 0, "disagree": 0, "too_close_to_tell": 3}, "mean_difference": 0.107, "mean_absolute_difference_as_percent_of_the_mean_size": 4.4, "mean_absolute_difference_in_changes_between_members_as_percent_of_their_mean_size": null}, "DD-PBE0 against r²SCAN": {"on_each_member's_sign": {"agree": 3, "disagree": 0}, "on_each_pair's_order": {"agree": 0, "disagree": 0, "too_close_to_tell": 3}, "mean_difference": 0.793, "mean_absolute_difference_as_percent_of_the_mean_size": 32.5, "mean_absolute_difference_in_changes_between_members_as_percent_of_their_mean_size": null}, "HISS against r²SCAN": {"on_each_member's_sign": {"agree": 3, "disagree": 0}, "on_each_pair's_order": {"agree": 0, "disagree": 0, "too_close_to_tell": 3}, "mean_difference": 1.14, "mean_absolute_difference_as_percent_of_the_mean_size": 46.8, "mean_absolute_difference_in_changes_between_members_as_percent_of_their_mean_size": null}, "HSE06, relaxed against r²SCAN": {"on_each_member's_sign": {"agree": 3, "disagree": 0}, "on_each_pair's_order": {"agree": 0, "disagree": 0, "too_close_to_tell": 3}, "mean_difference": 0.17, "mean_absolute_difference_as_percent_of_the_mean_size": 7.0, "mean_absolute_difference_in_changes_between_members_as_percent_of_their_mean_size": null}}}, {"quantity": "the mean over sites of the formation energy at charge 0, in eV", "methods_and_checks": ["Plane-wave PAW DFT, in periodic amorphous cells of about 72 metal atoms that a learned potential quenched and r²SCAN relaxed. r²SCAN found the structures, and the hybrids are single points there. DD-PBE0 has 1/ε∞ of exact exchange, and HISS is a double range-separated hybrid. \"HSE06, relaxed\" is no single point, but has each structure converged again in HSE06. At each charge DFT relaxed starting structures about the site, and for a full shell that stayed there a learned potential proposed more. The lowest form at the site was taken, which needn't be the lowest in the cell. Where hops were searched, it then settled, step by step, into any lower minimum that it reaches with its electrons kept, either over less than 0.2 eV or, if that minimum is no hop away, by a way no higher than its lowest hop. Values are for the settled form unless they say otherwise. A vacancy lies at that O site of the perfect film which is left over when all O are matched to those by the least movement, so it can move while trapped electrons stay on some of the same metals. An ionised one often settles at another site, and its main level then includes that move. Annealing, which wasn't done, would let an ionised one find lower sites and the glass close up further about it, and so raise its levels. A formation energy has the Fermi level at the conduction edge, counts O from ½O₂ and H from ½H₂ at rest, and has Kumagai and Oba's correction for a charge's images. A level (q/q′) is the Fermi level at which those charges tie. Levels are counted from the same method's conduction edge in the perfect cell, with its atoms at rest, so a negative one is in the gap and a positive one in the band. A site that has no such form, as one that traps nothing, has no value. Two sites of a cell that give the same values, as where they lead to one form, count once. The methods share their sites, so they can agree on a difference that is only the sites' scatter, and the margin is only about one standard error of a difference. From each method's conduction edge, 29 levels lay on average 0.57 eV higher in r²SCAN than in the RPA with G₀W₀'s edge, and 0.40 higher in HSE06 (19 and 14% of G₀W₀'s gap). DD-PBE0's and HISS's differed from the RPA's by 2 and 5% of it (root mean squares), though their gaps are 17% wider. In a larger sample r²SCAN's offset from the RPA was about 60% greater in Ga₂O₃ than in In-rich films, and HSE06's 35% (from seven and eight levels), so both probably understate a fall in levels with Ga. Shallow forms may ionise in a larger cell, and are commonest in films with little Ga. We found no measured thermodynamic level or formation energy of this defect in an amorphous film, so those and their trends with composition are unchecked. In crystalline ZnO, each method makes the vacancy deep, with no stable +1 charge, as is observed. Its filled level's depth there was 32% (1.0 eV) less than its absorption peak's energy in HSE06, which misses our bar of 0.8 eV, and 9 to 11% less in DD-PBE0 and HISS. With no bar set, 53 neutral vacancies' filled levels in amorphous InGaZnO₄ were compared with the mean optical depths of states in two sorts of transistor, which were put down to vacancies only by comparison with DFT. On average HSE06's were 17 and 31% too shallow, DD-PBE0's 36 and 13% too deep, and HISS's within 15%. HSE06's gap of amorphous InGaZnO₄ is 21% under measured ones, and DD-PBE0's and HISS's are 8 to 9% over."], "members": [{"member": "In:Ga:Zn = 3:1:0, cooled at 10 K/ps", "note": "Over 26 of 32 sites, with a standard error of about 0.08. At 10 of those 26 sites it rests on a form that is shallow in r²SCAN, with a filled level over the conduction edge or within 0.3 eV of it, and half or more of such forms ionised in a larger cell.", "r²SCAN": 3.73, "HSE06": 3.51, "DD-PBE0": 3.55, "HISS": 3.99, "HSE06, relaxed": 3.5}, {"member": "In:Ga:Zn = 3:1:1, cooled at 10 K/ps", "note": "Over 29 of 32 sites, with a standard error of about 0.08. At 1 of the film's sites the form at charge 0 lies over 1 eV above another trap that its search found, and such sites raise the mean. At 9 of those 29 sites it rests on a form that is shallow in r²SCAN, with a filled level over the conduction edge or within 0.3 eV of it, and half or more of such forms ionised in a larger cell.", "r²SCAN": 3.52, "HSE06": 3.3, "DD-PBE0": 3.34, "HISS": 3.75, "HSE06, relaxed": 3.28}, {"member": "In:Ga:Zn = 3:1:2, cooled at 10 K/ps", "note": "Over 24 of 28 sites, with a standard error of about 0.08. At 8 of those 24 sites it rests on a form that is shallow in r²SCAN, with a filled level over the conduction edge or within 0.3 eV of it, and half or more of such forms ionised in a larger cell.", "r²SCAN": 3.51, "HSE06": 3.28, "DD-PBE0": 3.32, "HISS": 3.73, "HSE06, relaxed": 3.28}], "agreement": {"margin": 0.12, "all methods": {"on_each_member's_sign": {"agree": 3, "disagree": 0}, "on_each_pair's_order": {"agree": 2, "disagree": 0, "too_close_to_tell": 1}}, "HSE06 against r²SCAN": {"on_each_member's_sign": {"agree": 3, "disagree": 0}, "on_each_pair's_order": {"agree": 2, "disagree": 0, "too_close_to_tell": 1}, "mean_difference": -0.223, "mean_absolute_difference_as_percent_of_the_mean_size": 6.2, "mean_absolute_difference_in_changes_between_members_as_percent_of_their_mean_size": 4.5}, "DD-PBE0 against r²SCAN": {"on_each_member's_sign": {"agree": 3, "disagree": 0}, "on_each_pair's_order": {"agree": 2, "disagree": 0, "too_close_to_tell": 1}, "mean_difference": -0.183, "mean_absolute_difference_as_percent_of_the_mean_size": 5.1, "mean_absolute_difference_in_changes_between_members_as_percent_of_their_mean_size": 4.5}, "HISS against r²SCAN": {"on_each_member's_sign": {"agree": 3, "disagree": 0}, "on_each_pair's_order": {"agree": 2, "disagree": 0, "too_close_to_tell": 1}, "mean_difference": 0.237, "mean_absolute_difference_as_percent_of_the_mean_size": 6.6, "mean_absolute_difference_in_changes_between_members_as_percent_of_their_mean_size": 18.2}, "HSE06, relaxed against r²SCAN": {"on_each_member's_sign": {"agree": 3, "disagree": 0}, "on_each_pair's_order": {"agree": 2, "disagree": 0, "too_close_to_tell": 1}, "mean_difference": -0.233, "mean_absolute_difference_as_percent_of_the_mean_size": 6.5, "mean_absolute_difference_in_changes_between_members_as_percent_of_their_mean_size": 4.5}}}, {"quantity": "the mean over sites of the trapped electrons' Kohn–Sham level, where it's the highest filled one, at charge 0, from the conduction edge, in eV", "methods_and_checks": ["Plane-wave PAW DFT, in periodic amorphous cells of about 72 metal atoms that a learned potential quenched and r²SCAN relaxed. r²SCAN found the structures, and the hybrids are single points there. DD-PBE0 has 1/ε∞ of exact exchange, and HISS is a double range-separated hybrid. \"HSE06, relaxed\" is no single point, but has each structure converged again in HSE06. At each charge DFT relaxed starting structures about the site, and for a full shell that stayed there a learned potential proposed more. The lowest form at the site was taken, which needn't be the lowest in the cell. Where hops were searched, it then settled, step by step, into any lower minimum that it reaches with its electrons kept, either over less than 0.2 eV or, if that minimum is no hop away, by a way no higher than its lowest hop. Values are for the settled form unless they say otherwise. A vacancy lies at that O site of the perfect film which is left over when all O are matched to those by the least movement, so it can move while trapped electrons stay on some of the same metals. An ionised one often settles at another site, and its main level then includes that move. Annealing, which wasn't done, would let an ionised one find lower sites and the glass close up further about it, and so raise its levels. A formation energy has the Fermi level at the conduction edge, counts O from ½O₂ and H from ½H₂ at rest, and has Kumagai and Oba's correction for a charge's images. A level (q/q′) is the Fermi level at which those charges tie. Levels are counted from the same method's conduction edge in the perfect cell, with its atoms at rest, so a negative one is in the gap and a positive one in the band. A site that has no such form, as one that traps nothing, has no value. Two sites of a cell that give the same values, as where they lead to one form, count once. The methods share their sites, so they can agree on a difference that is only the sites' scatter, and the margin is only about one standard error of a difference. From each method's conduction edge, 29 levels lay on average 0.57 eV higher in r²SCAN than in the RPA with G₀W₀'s edge, and 0.40 higher in HSE06 (19 and 14% of G₀W₀'s gap). DD-PBE0's and HISS's differed from the RPA's by 2 and 5% of it (root mean squares), though their gaps are 17% wider. In a larger sample r²SCAN's offset from the RPA was about 60% greater in Ga₂O₃ than in In-rich films, and HSE06's 35% (from seven and eight levels), so both probably understate a fall in levels with Ga. Shallow forms may ionise in a larger cell, and are commonest in films with little Ga. We found no measured thermodynamic level or formation energy of this defect in an amorphous film, so those and their trends with composition are unchecked. In crystalline ZnO, each method makes the vacancy deep, with no stable +1 charge, as is observed. Its filled level's depth there was 32% (1.0 eV) less than its absorption peak's energy in HSE06, which misses our bar of 0.8 eV, and 9 to 11% less in DD-PBE0 and HISS. With no bar set, 53 neutral vacancies' filled levels in amorphous InGaZnO₄ were compared with the mean optical depths of states in two sorts of transistor, which were put down to vacancies only by comparison with DFT. On average HSE06's were 17 and 31% too shallow, DD-PBE0's 36 and 13% too deep, and HISS's within 15%. HSE06's gap of amorphous InGaZnO₄ is 21% under measured ones, and DD-PBE0's and HISS's are 8 to 9% over."], "members": [{"member": "In:Ga:Zn = 3:1:0, cooled at 10 K/ps", "note": "Over 26 of 32 sites, with a standard error of about 0.07. It leaves out any site whose level is buried in the valence band in one of these methods, and so may be too shallow. At 10 of those 26 sites it rests on a form that is shallow in r²SCAN, with a filled level over the conduction edge or within 0.3 eV of it, and half or more of such forms ionised in a larger cell.", "r²SCAN": -0.48, "HSE06": -0.97, "DD-PBE0": -1.65, "HISS": -1.45, "HSE06, relaxed": -1.11}, {"member": "In:Ga:Zn = 3:1:1, cooled at 10 K/ps", "note": "Over 29 of 32 sites, with a standard error of about 0.07. It leaves out any site whose level is buried in the valence band in one of these methods, and so may be too shallow. At 9 of those 29 sites it rests on a form that is shallow in r²SCAN, with a filled level over the conduction edge or within 0.3 eV of it, and half or more of such forms ionised in a larger cell.", "r²SCAN": -0.5, "HSE06": -1.03, "DD-PBE0": -1.74, "HISS": -1.5, "HSE06, relaxed": -1.15}, {"member": "In:Ga:Zn = 3:1:2, cooled at 10 K/ps", "note": "Over 24 of 28 sites, with a standard error of about 0.07. It leaves out any site whose level is buried in the valence band in one of these methods, and so may be too shallow. At 8 of those 24 sites it rests on a form that is shallow in r²SCAN, with a filled level over the conduction edge or within 0.3 eV of it, and half or more of such forms ionised in a larger cell.", "r²SCAN": -0.49, "HSE06": -1.03, "DD-PBE0": -1.74, "HISS": -1.51, "HSE06, relaxed": -1.13}], "agreement": {"margin": 0.11, "all methods": {"on_each_member's_sign": {"agree": 3, "disagree": 0}, "on_each_pair's_order": {"agree": 0, "disagree": 0, "too_close_to_tell": 3}}, "HSE06 against r²SCAN": {"on_each_member's_sign": {"agree": 3, "disagree": 0}, "on_each_pair's_order": {"agree": 0, "disagree": 0, "too_close_to_tell": 3}, "mean_difference": -0.52, "mean_absolute_difference_as_percent_of_the_mean_size": 106.1, "mean_absolute_difference_in_changes_between_members_as_percent_of_their_mean_size": null}, "DD-PBE0 against r²SCAN": {"on_each_member's_sign": {"agree": 3, "disagree": 0}, "on_each_pair's_order": {"agree": 0, "disagree": 0, "too_close_to_tell": 3}, "mean_difference": -1.22, "mean_absolute_difference_as_percent_of_the_mean_size": 249.0, "mean_absolute_difference_in_changes_between_members_as_percent_of_their_mean_size": null}, "HISS against r²SCAN": {"on_each_member's_sign": {"agree": 3, "disagree": 0}, "on_each_pair's_order": {"agree": 0, "disagree": 0, "too_close_to_tell": 3}, "mean_difference": -0.997, "mean_absolute_difference_as_percent_of_the_mean_size": 203.4, "mean_absolute_difference_in_changes_between_members_as_percent_of_their_mean_size": null}, "HSE06, relaxed against r²SCAN": {"on_each_member's_sign": {"agree": 3, "disagree": 0}, "on_each_pair's_order": {"agree": 0, "disagree": 0, "too_close_to_tell": 3}, "mean_difference": -0.64, "mean_absolute_difference_as_percent_of_the_mean_size": 130.6, "mean_absolute_difference_in_changes_between_members_as_percent_of_their_mean_size": null}}}, {"quantity": "the mean over sites of the barrier of the lowest hop found at charge +2 (the vacancy moves), in eV", "methods_and_checks": ["Plane-wave PAW DFT, in periodic amorphous cells of about 72 metal atoms that a learned potential quenched and r²SCAN relaxed. r²SCAN found the structures, and the hybrids are single points there. DD-PBE0 has 1/ε∞ of exact exchange, and HISS is a double range-separated hybrid. \"HSE06, relaxed\" is no single point, but has each structure converged again in HSE06. At each charge DFT relaxed starting structures about the site, and for a full shell that stayed there a learned potential proposed more. The lowest form at the site was taken, which needn't be the lowest in the cell. Where hops were searched, it then settled, step by step, into any lower minimum that it reaches with its electrons kept, either over less than 0.2 eV or, if that minimum is no hop away, by a way no higher than its lowest hop. Values are for the settled form unless they say otherwise. A vacancy lies at that O site of the perfect film which is left over when all O are matched to those by the least movement, so it can move while trapped electrons stay on some of the same metals. An ionised one often settles at another site, and its main level then includes that move. Annealing, which wasn't done, would let an ionised one find lower sites and the glass close up further about it, and so raise its levels. A hop moves an O or H by over 1.5 Å to another site, or changes what an H is bonded to. It keeps any trapped electrons at every minimum and saddle on its way, and in r²SCAN has a barrier back of at least 0.15 eV. Its barrier is r²SCAN's highest saddle over the start, with no zero-point energy or correction for images. Where it has several, those within 0.1 eV of that one were tested too, and some lower ones, as where its prefactor is large. Its rate adds the waiting time over any of them that lengthens the wait by a quarter or more in some method. An untested one may still be the slowest. A rate is along that one way, and counts no time in any minimum but the start. A hop's end may fall further. A single hop may be undone, so these aren't the activation energies of diffusion. A hop is a site's lowest of its sort in r²SCAN, even where the defect would sooner ionise. A site has no value where none of that sort was converged, and may have none where its search suggests a lower one, so those that have one needn't be typical. Nor has it one in a method in which the hop is shallow, with a filled level at its start or a counted saddle over the conduction edge or within 0.3 eV of it. Two sites of a cell that give the same values, as where they lead to one form, count once. The methods share their sites, so they can agree on a difference that is only the sites' scatter, and the margin is only about one standard error of a difference. Against the RPA at the same structures, 36 barriers of defects with H were on average 12% lower in r²SCAN, and 7 to 8% in HSE06 and DD-PBE0, while HISS's scattered by 12%. For 24 of bare vacancies, the root mean square difference was 5% in HSE06 and DD-PBE0, 10% in r²SCAN and 14% in HISS. Converged again in cells eight times as large, in r²SCAN at the lower cutoff, 61 barriers moved by 0.10 eV (root mean square; 12% of their mean), and most where the defect rearranges the film widely. Nine more had saddles whose filled level lay over r²SCAN's conduction edge or within 0.3 eV of it, and at least four of those ionised. Even with their electrons kept at the defect, the nine fell by 25% on average (17% in HSE06 at those structures), and two by over 75%. We found no measured barrier or rate that is known to be this defect's, so these values are unchecked. Models of films' anneals and transistors' drift that were built on like calculations have missed their tests against measurements."], "members": [{"member": "In:Ga:Zn = 3:1:0, cooled at 10 K/ps", "note": "Over 27 of 32 sites, with a standard error of about 0.05.", "r²SCAN": 0.5, "HSE06": 0.5, "DD-PBE0": 0.51, "HISS": 0.53, "HSE06, relaxed": 0.5}, {"member": "In:Ga:Zn = 3:1:1, cooled at 10 K/ps", "note": "Over 30 of 32 sites, with a standard error of about 0.05.", "r²SCAN": 0.53, "HSE06": 0.56, "DD-PBE0": 0.56, "HISS": 0.61, "HSE06, relaxed": 0.56}, {"member": "In:Ga:Zn = 3:1:2, cooled at 10 K/ps", "note": "Over 26 of 28 sites, with a standard error of about 0.05.", "r²SCAN": 0.58, "HSE06": 0.61, "DD-PBE0": 0.62, "HISS": 0.68, "HSE06, relaxed": 0.61}], "agreement": {"margin": 0.07, "all methods": {"on_each_member's_sign": {"agree": 3, "disagree": 0}, "on_each_pair's_order": {"agree": 1, "disagree": 0, "too_close_to_tell": 2}}, "HSE06 against r²SCAN": {"on_each_member's_sign": {"agree": 3, "disagree": 0}, "on_each_pair's_order": {"agree": 1, "disagree": 0, "too_close_to_tell": 2}, "mean_difference": 0.02, "mean_absolute_difference_as_percent_of_the_mean_size": 3.7, "mean_absolute_difference_in_changes_between_members_as_percent_of_their_mean_size": null}, "DD-PBE0 against r²SCAN": {"on_each_member's_sign": {"agree": 3, "disagree": 0}, "on_each_pair's_order": {"agree": 1, "disagree": 0, "too_close_to_tell": 2}, "mean_difference": 0.0267, "mean_absolute_difference_as_percent_of_the_mean_size": 5.0, "mean_absolute_difference_in_changes_between_members_as_percent_of_their_mean_size": null}, "HISS against r²SCAN": {"on_each_member's_sign": {"agree": 3, "disagree": 0}, "on_each_pair's_order": {"agree": 1, "disagree": 0, "too_close_to_tell": 2}, "mean_difference": 0.07, "mean_absolute_difference_as_percent_of_the_mean_size": 13.0, "mean_absolute_difference_in_changes_between_members_as_percent_of_their_mean_size": null}, "HSE06, relaxed against r²SCAN": {"on_each_member's_sign": {"agree": 3, "disagree": 0}, "on_each_pair's_order": {"agree": 1, "disagree": 0, "too_close_to_tell": 2}, "mean_difference": 0.02, "mean_absolute_difference_as_percent_of_the_mean_size": 3.7, "mean_absolute_difference_in_changes_between_members_as_percent_of_their_mean_size": null}}}, {"quantity": "the mean over sites of log10 of the rate per second of the lowest hop found at charge +2 (the vacancy moves), at 400 °C", "methods_and_checks": ["Plane-wave PAW DFT, in periodic amorphous cells of about 72 metal atoms that a learned potential quenched and r²SCAN relaxed. r²SCAN found the structures, and the hybrids are single points there. DD-PBE0 has 1/ε∞ of exact exchange, and HISS is a double range-separated hybrid. \"HSE06, relaxed\" is no single point, but has each structure converged again in HSE06. At each charge DFT relaxed starting structures about the site, and for a full shell that stayed there a learned potential proposed more. The lowest form at the site was taken, which needn't be the lowest in the cell. Where hops were searched, it then settled, step by step, into any lower minimum that it reaches with its electrons kept, either over less than 0.2 eV or, if that minimum is no hop away, by a way no higher than its lowest hop. Values are for the settled form unless they say otherwise. A vacancy lies at that O site of the perfect film which is left over when all O are matched to those by the least movement, so it can move while trapped electrons stay on some of the same metals. An ionised one often settles at another site, and its main level then includes that move. Annealing, which wasn't done, would let an ionised one find lower sites and the glass close up further about it, and so raise its levels. A hop moves an O or H by over 1.5 Å to another site, or changes what an H is bonded to. It keeps any trapped electrons at every minimum and saddle on its way, and in r²SCAN has a barrier back of at least 0.15 eV. Its barrier is r²SCAN's highest saddle over the start, with no zero-point energy or correction for images. Where it has several, those within 0.1 eV of that one were tested too, and some lower ones, as where its prefactor is large. Its rate adds the waiting time over any of them that lengthens the wait by a quarter or more in some method. An untested one may still be the slowest. A rate is along that one way, and counts no time in any minimum but the start. A hop's end may fall further. A single hop may be undone, so these aren't the activation energies of diffusion. A hop is a site's lowest of its sort in r²SCAN, even where the defect would sooner ionise. A site has no value where none of that sort was converged, and may have none where its search suggests a lower one, so those that have one needn't be typical. Nor has it one in a method in which the hop is shallow, with a filled level at its start or a counted saddle over the conduction edge or within 0.3 eV of it. Rates are from harmonic transition-state theory with quantum modes and no thermal expansion, times Skodje and Truhlar's tunnelling factor for a parabolic barrier. A prefactor is one saddle's rate divided by exp(−barrier/kT), so it includes the zero-point energy, which the barrier leaves out. Every method's rate has r²SCAN's prefactor, in which any other mode within 15 cm⁻¹ of zero counts as 15. Two sites of a cell that give the same values, as where they lead to one form, count once. The methods share their sites, so they can agree on a difference that is only the sites' scatter, and the margin is only about one standard error of a difference. Against the RPA at the same structures, 36 barriers of defects with H were on average 12% lower in r²SCAN, and 7 to 8% in HSE06 and DD-PBE0, while HISS's scattered by 12%. For 24 of bare vacancies, the root mean square difference was 5% in HSE06 and DD-PBE0, 10% in r²SCAN and 14% in HISS. Converged again in cells eight times as large, in r²SCAN at the lower cutoff, 61 barriers moved by 0.10 eV (root mean square; 12% of their mean), and most where the defect rearranges the film widely. Nine more had saddles whose filled level lay over r²SCAN's conduction edge or within 0.3 eV of it, and at least four of those ionised. Even with their electrons kept at the defect, the nine fell by 25% on average (17% in HSE06 at those structures), and two by over 75%. We found no measured barrier or rate that is known to be this defect's, so these values are unchecked. Models of films' anneals and transistors' drift that were built on like calculations have missed their tests against measurements."], "members": [{"member": "In:Ga:Zn = 3:1:0, cooled at 10 K/ps", "note": "Over 27 of 32 sites, with a standard error of about 0.33. At 1 of the 32 sites the hop is too fast for the theory in some method, and the mean takes its formula's rate all the same, up to kT/h.", "r²SCAN": 9.1, "HSE06": 9.0, "DD-PBE0": 9.0, "HISS": 8.7, "HSE06, relaxed": 9.1}, {"member": "In:Ga:Zn = 3:1:1, cooled at 10 K/ps", "note": "Over 30 of 32 sites, with a standard error of about 0.34. At 2 of the 32 sites the hop is too fast for the theory in some method, and the mean takes its formula's rate all the same, up to kT/h.", "r²SCAN": 9.1, "HSE06": 8.9, "DD-PBE0": 8.8, "HISS": 8.5, "HSE06, relaxed": 8.9}, {"member": "In:Ga:Zn = 3:1:2, cooled at 10 K/ps", "note": "Over 26 of 28 sites, with a standard error of about 0.37. At 1 of the 28 sites the hop is too fast for the theory in some method, and the mean takes its formula's rate all the same, up to kT/h.", "r²SCAN": 8.5, "HSE06": 8.3, "DD-PBE0": 8.2, "HISS": 7.7, "HSE06, relaxed": 8.2}], "agreement": {"margin": 0.53, "all methods": {"on_each_member's_sign": {"agree": 3, "disagree": 0}, "on_each_pair's_order": {"agree": 2, "disagree": 0, "too_close_to_tell": 1}}, "HSE06 against r²SCAN": {"on_each_member's_sign": {"agree": 3, "disagree": 0}, "on_each_pair's_order": {"agree": 2, "disagree": 0, "too_close_to_tell": 1}, "mean_difference": -0.167, "mean_absolute_difference_as_percent_of_the_mean_size": 1.9, "mean_absolute_difference_in_changes_between_members_as_percent_of_their_mean_size": null}, "DD-PBE0 against r²SCAN": {"on_each_member's_sign": {"agree": 3, "disagree": 0}, "on_each_pair's_order": {"agree": 2, "disagree": 0, "too_close_to_tell": 1}, "mean_difference": -0.233, "mean_absolute_difference_as_percent_of_the_mean_size": 2.6, "mean_absolute_difference_in_changes_between_members_as_percent_of_their_mean_size": null}, "HISS against r²SCAN": {"on_each_member's_sign": {"agree": 3, "disagree": 0}, "on_each_pair's_order": {"agree": 2, "disagree": 0, "too_close_to_tell": 1}, "mean_difference": -0.6, "mean_absolute_difference_as_percent_of_the_mean_size": 6.7, "mean_absolute_difference_in_changes_between_members_as_percent_of_their_mean_size": null}, "HSE06, relaxed against r²SCAN": {"on_each_member's_sign": {"agree": 3, "disagree": 0}, "on_each_pair's_order": {"agree": 2, "disagree": 0, "too_close_to_tell": 1}, "mean_difference": -0.167, "mean_absolute_difference_as_percent_of_the_mean_size": 1.9, "mean_absolute_difference_in_changes_between_members_as_percent_of_their_mean_size": null}}}, {"quantity": "the mean over sites of the barrier of the lowest hop found at charge 0 (the vacancy moves), in eV", "methods_and_checks": ["Plane-wave PAW DFT, in periodic amorphous cells of about 72 metal atoms that a learned potential quenched and r²SCAN relaxed. r²SCAN found the structures, and the hybrids are single points there. DD-PBE0 has 1/ε∞ of exact exchange, and HISS is a double range-separated hybrid. \"HSE06, relaxed\" is no single point, but has each structure converged again in HSE06. At each charge DFT relaxed starting structures about the site, and for a full shell that stayed there a learned potential proposed more. The lowest form at the site was taken, which needn't be the lowest in the cell. Where hops were searched, it then settled, step by step, into any lower minimum that it reaches with its electrons kept, either over less than 0.2 eV or, if that minimum is no hop away, by a way no higher than its lowest hop. Values are for the settled form unless they say otherwise. A vacancy lies at that O site of the perfect film which is left over when all O are matched to those by the least movement, so it can move while trapped electrons stay on some of the same metals. An ionised one often settles at another site, and its main level then includes that move. Annealing, which wasn't done, would let an ionised one find lower sites and the glass close up further about it, and so raise its levels. A hop moves an O or H by over 1.5 Å to another site, or changes what an H is bonded to. It keeps any trapped electrons at every minimum and saddle on its way, and in r²SCAN has a barrier back of at least 0.15 eV. Its barrier is r²SCAN's highest saddle over the start, with no zero-point energy or correction for images. Where it has several, those within 0.1 eV of that one were tested too, and some lower ones, as where its prefactor is large. Its rate adds the waiting time over any of them that lengthens the wait by a quarter or more in some method. An untested one may still be the slowest. A rate is along that one way, and counts no time in any minimum but the start. A hop's end may fall further. A single hop may be undone, so these aren't the activation energies of diffusion. A hop is a site's lowest of its sort in r²SCAN, even where the defect would sooner ionise. A site has no value where none of that sort was converged, and may have none where its search suggests a lower one, so those that have one needn't be typical. Nor has it one in a method in which the hop is shallow, with a filled level at its start or a counted saddle over the conduction edge or within 0.3 eV of it. Two sites of a cell that give the same values, as where they lead to one form, count once. The methods share their sites, so they can agree on a difference that is only the sites' scatter, and the margin is only about one standard error of a difference. Against the RPA at the same structures, 36 barriers of defects with H were on average 12% lower in r²SCAN, and 7 to 8% in HSE06 and DD-PBE0, while HISS's scattered by 12%. For 24 of bare vacancies, the root mean square difference was 5% in HSE06 and DD-PBE0, 10% in r²SCAN and 14% in HISS. Converged again in cells eight times as large, in r²SCAN at the lower cutoff, 61 barriers moved by 0.10 eV (root mean square; 12% of their mean), and most where the defect rearranges the film widely. Nine more had saddles whose filled level lay over r²SCAN's conduction edge or within 0.3 eV of it, and at least four of those ionised. Even with their electrons kept at the defect, the nine fell by 25% on average (17% in HSE06 at those structures), and two by over 75%. We found no measured barrier or rate that is known to be this defect's, so these values are unchecked. Models of films' anneals and transistors' drift that were built on like calculations have missed their tests against measurements."], "members": [{"member": "In:Ga:Zn = 3:1:0, cooled at 10 K/ps", "note": "Over 11 of 32 sites, with a standard error of about 0.21. In r²SCAN the defect would probably ionise first at 11 of them, and the hop is shallow at 11 of them, where a larger cell would probably lower its barrier.", "DD-PBE0": 1.87}, {"member": "In:Ga:Zn = 3:1:1, cooled at 10 K/ps", "note": "Over 14 of 32 sites, with a standard error of about 0.18. In r²SCAN the defect would probably ionise first at 13 of them, and the hop is shallow at 14 of them, where a larger cell would probably lower its barrier.", "DD-PBE0": 1.71}, {"member": "In:Ga:Zn = 3:1:2, cooled at 10 K/ps", "note": "Over 10 of 28 sites, with a standard error of about 0.12. In r²SCAN the defect would probably ionise first at 10 of them, and the hop is shallow at 9 of them, where a larger cell would probably lower its barrier.", "DD-PBE0": 1.88, "HISS": 2.13}]}, {"quantity": "the mean over sites of log10 of the rate per second of the lowest hop found at charge 0 (the vacancy moves), at 400 °C", "methods_and_checks": ["Plane-wave PAW DFT, in periodic amorphous cells of about 72 metal atoms that a learned potential quenched and r²SCAN relaxed. r²SCAN found the structures, and the hybrids are single points there. DD-PBE0 has 1/ε∞ of exact exchange, and HISS is a double range-separated hybrid. \"HSE06, relaxed\" is no single point, but has each structure converged again in HSE06. At each charge DFT relaxed starting structures about the site, and for a full shell that stayed there a learned potential proposed more. The lowest form at the site was taken, which needn't be the lowest in the cell. Where hops were searched, it then settled, step by step, into any lower minimum that it reaches with its electrons kept, either over less than 0.2 eV or, if that minimum is no hop away, by a way no higher than its lowest hop. Values are for the settled form unless they say otherwise. A vacancy lies at that O site of the perfect film which is left over when all O are matched to those by the least movement, so it can move while trapped electrons stay on some of the same metals. An ionised one often settles at another site, and its main level then includes that move. Annealing, which wasn't done, would let an ionised one find lower sites and the glass close up further about it, and so raise its levels. A hop moves an O or H by over 1.5 Å to another site, or changes what an H is bonded to. It keeps any trapped electrons at every minimum and saddle on its way, and in r²SCAN has a barrier back of at least 0.15 eV. Its barrier is r²SCAN's highest saddle over the start, with no zero-point energy or correction for images. Where it has several, those within 0.1 eV of that one were tested too, and some lower ones, as where its prefactor is large. Its rate adds the waiting time over any of them that lengthens the wait by a quarter or more in some method. An untested one may still be the slowest. A rate is along that one way, and counts no time in any minimum but the start. A hop's end may fall further. A single hop may be undone, so these aren't the activation energies of diffusion. A hop is a site's lowest of its sort in r²SCAN, even where the defect would sooner ionise. A site has no value where none of that sort was converged, and may have none where its search suggests a lower one, so those that have one needn't be typical. Nor has it one in a method in which the hop is shallow, with a filled level at its start or a counted saddle over the conduction edge or within 0.3 eV of it. Rates are from harmonic transition-state theory with quantum modes and no thermal expansion, times Skodje and Truhlar's tunnelling factor for a parabolic barrier. A prefactor is one saddle's rate divided by exp(−barrier/kT), so it includes the zero-point energy, which the barrier leaves out. Every method's rate has r²SCAN's prefactor, in which any other mode within 15 cm⁻¹ of zero counts as 15. Two sites of a cell that give the same values, as where they lead to one form, count once. The methods share their sites, so they can agree on a difference that is only the sites' scatter, and the margin is only about one standard error of a difference. Against the RPA at the same structures, 36 barriers of defects with H were on average 12% lower in r²SCAN, and 7 to 8% in HSE06 and DD-PBE0, while HISS's scattered by 12%. For 24 of bare vacancies, the root mean square difference was 5% in HSE06 and DD-PBE0, 10% in r²SCAN and 14% in HISS. Converged again in cells eight times as large, in r²SCAN at the lower cutoff, 61 barriers moved by 0.10 eV (root mean square; 12% of their mean), and most where the defect rearranges the film widely. Nine more had saddles whose filled level lay over r²SCAN's conduction edge or within 0.3 eV of it, and at least four of those ionised. Even with their electrons kept at the defect, the nine fell by 25% on average (17% in HSE06 at those structures), and two by over 75%. We found no measured barrier or rate that is known to be this defect's, so these values are unchecked. Models of films' anneals and transistors' drift that were built on like calculations have missed their tests against measurements."], "members": [{"member": "In:Ga:Zn = 3:1:0, cooled at 10 K/ps", "note": "Over 10 of 32 sites, with a standard error of about 1.58. In r²SCAN the defect would probably ionise first at 10 of them, and the hop is shallow at 10 of them, where a larger cell would probably lower its barrier.", "DD-PBE0": -0.6}, {"member": "In:Ga:Zn = 3:1:1, cooled at 10 K/ps", "note": "Over 14 of 32 sites, with a standard error of about 1.28. In r²SCAN the defect would probably ionise first at 13 of them, and the hop is shallow at 14 of them, where a larger cell would probably lower its barrier.", "DD-PBE0": 0.9}, {"member": "In:Ga:Zn = 3:1:2, cooled at 10 K/ps", "note": "Over 9 of 28 sites, with a standard error of about 0.85. In r²SCAN the defect would probably ionise first at 9 of them, and the hop is shallow at 8 of them, where a larger cell would probably lower its barrier.", "DD-PBE0": -0.2, "HISS": -2.1}]}]}